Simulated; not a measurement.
{"formula": "Ni3P2", "space_group": "C2/m", "property": "relaxed structure and formation energy", "method": {"name": "r²SCAN", "program": "dft", "known_error": "On compounds other than oxides and halides in our tests, it missed measured formation enthalpies by 0.06 eV per atom and volumes by 1.6% on average. Its competing phases and elements may have used any of our builds. Put on one zero, their energies agreed within 0.13 meV per atom in nine of ten, but about one magnetic run in fifty ended in another state."}, "notes": ["A learned potential took the relaxation's first steps, and DFT finished it. No distortion of lower symmetry was looked for, except any that an order of spins or orbitals brings, so the crystal may be unstable against one.", "The hull is built from a list of measured and predicted phases of these elements, in the same method. Most of those were relaxed by a learned potential and then loosely by DFT, which in a few left the potential's cell as it was.", "In our tests the cohesive energies of 22 transition metals missed by 0.4 eV per atom on average, and a compound carries its elements' errors in proportion.", "The states at the Fermi level are averaged over about 0.1 eV.", "A label such as Ni1 counts that element's sites, in the structure's order.", "The formation energy is relative to ferromagnetic fcc Ni and black P (measured enthalpies usually start from red P or else from white P, which lies higher).", "Our list of phases has no other structure of this formula, so none was compared."], "values": {"formation_energy_eV_per_atom": -0.439, "energy_above_hull_meV_per_atom": 73, "cohesive_energy_eV_per_atom": 4.59, "band_gap_eV": 0.0, "states_at_fermi_level_per_eV_per_atom": 0.44, "unenhanced_sommerfeld_coefficient_mJ_per_K2_per_mol_of_atoms": 1.04, "density_g_per_cm3": 6.76, "volume_Å3_per_atom": 11.69, "magnetic_order": "none", "dimensions_of_bonding": 3, "is_polar": false, "nearest_neighbours_Å": {"Ni–P": 2.25}, "neighbours": {"Ni1": "4 P at 2.27 Å and 6 Ni (2 at 2.50 and 4 at 2.61 Å)", "Ni2": "5 P (4 at 2.25 to 2.28 and 1 at 2.57 Å) and 5 Ni (1 at 2.50, 2 at 2.61 and 2 at 2.79 Å)", "P": "7 Ni (6 at 2.25 to 2.28 and 1 at 2.57 Å) and 1 P at 2.50 Å"}, "lowest_mixture_of_other_formulas": [{"formula": "Ni5P4", "space_group": "P6_3mc", "share_of_atoms": 0.6, "formation_energy_eV_per_atom": -0.504, "structure_is_from": "the Materials Project"}, {"formula": "Ni2P", "space_group": "Fm-3m", "share_of_atoms": 0.4, "formation_energy_eV_per_atom": -0.524, "structure_is_from": "Alexandria"}], "energy_above_that_mixture_meV_per_atom": 73}, "structure": {"cell": {"a": 7.399, "b": 3.484, "c": 4.537, "beta": 91.31}, "sites": [["Ni", "2a", 0, 0, 0], ["Ni", "4i", 0.2909, 0, 0.732], ["P", "4i", 0.4012, 0, 0.2724]], "relaxed_in": "r²SCAN", "before_relaxation": {"source": "a calculated one from the Alexandria database", "space_group": "C2/m", "cell": {"a": 7.49, "b": 3.527, "c": 4.541, "beta": 91.6}, "sites": [["Ni", "2a", 0, 0, 0], ["Ni", "4i", 0.2905, 0, 0.7304], ["P", "4i", 0.4012, 0, 0.2689]]}}, "notes_on_the_results": {"notes": ["Through its 4 P, Ni1 shares edges with 8 Ni, and corners with 8 Ni (Ni–P–Ni 129 to 143°). Through its 5 P, Ni2 shares edges with 9 Ni, and corners with 12 Ni (Ni–P–Ni 102 to 143°).", "The Ni₂P in the mixture lies 33 meV per atom below a measured form, which is in space group P-62m (COD 1537576).", "The relaxed crystal is itself among the listed phases, one from Alexandria.", "No lower state came from starting with parallel spins."]}, "run_times": {"relaxation_and_ground_state": ["The learned potential PET-OMat, first guess at the structure, which DFT may not use (5 atoms): 12 s on 4 vCPUs (AMD EPYC).", "r²SCAN single point, 5 runs (5 atoms): from 9 s (162 k-points, spin-polarised) to 14 s (560 k-points, spin-polarised, light settings) on 4 vCPUs, summing to 58 s.", "r²SCAN relaxation (5 atoms, 600 k-points, 6 steps): 14 s on 4 vCPUs (Intel Xeon 6975P-C).", "r²SCAN single point with band energies (5 atoms, 756 k-points, bands at 964 k-points): 36 s on 4 vCPUs (Intel Xeon Platinum 8259CL).", "Together these used 8.0 vCPU-minutes."]}}